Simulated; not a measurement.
{"formula": "LiMgVO4", "space_group": "Cmcm", "property": "the electronic and static permittivities, Born charges and optical vibrations at Γ", "method": {"name": "the dielectric response, starting from the crystal as relaxed in HSE06+D3", "program": "our DFT code", "run_in": "HSE06+D3", "as_run": ["Our DFT code calculated the response to a field and the vibrations at Γ by perturbation theory in HSE06+D3, for the relaxed crystal. The force constants come from a coarser k-mesh than usual, and are corrected by the change that r²SCAN shows between the two."], "by_quantity": ["birefringence: HSE06+D3, of the electrons alone, at long wavelengths; in size", "refractive index: HSE06+D3, of the electrons alone, at long wavelengths"], "in_general": "Perturbation theory gives the electronic permittivity and, except in most magnets, the Born charges. Where it can't take the ground state's functional, another stands in. Harmonic vibrations give the ions' part. Against measurements, r²SCAN's electronic permittivity was typically 5% off (HSE06's 2%), at worst 31% high or 66% low, and the top frequency 3%. Across 120 crystals, r²SCAN's static permittivity was typically 4% off below 20, and 21% above. Our DFT code gives the electrons' response and force constants. A repeat uses VASP. Our own scripts take slopes where runs give only forces or Berry phases, impose symmetry and sum rules, find the modes, and apply Gonze and Lee's formulas."}, "notes": ["Our DFT code calculated the response to a field and the vibrations at Γ by perturbation theory in HSE06+D3, for the relaxed crystal. The force constants come from a coarser k-mesh than usual, and are corrected by the change that r²SCAN shows between the two."], "structure": {"cell": {"a": 5.566, "b": 8.479, "c": 6.139}, "sites": [["Li", "4c", 0, 0.3379, 0.25], ["Mg", "4a", 0, 0, 0], ["V", "4c", 0, 0.6452, 0.25], ["O", "8f", 0, 0.2417, 0.5289], ["O", "8g", 0.2442, 0.5189, 0.25]], "relaxed_in": "HSE06+D3", "starting_structure": "a measured one from the Crystallography Open Database"}, "values": {"electronic_permittivity": 3.31, "static_permittivity": 8.7, "refractive_index": 1.819, "birefringence": 0.027, "lowest_optical_vibration_at_Γ_in_cm⁻¹": 117, "highest_vibration_at_Γ_without_the_longitudinal_shift_in_cm⁻¹": 959, "highest_vibration_at_Γ_with_the_longitudinal_shift_in_cm⁻¹": 1028}, "notes_on_the_results": {"notes": ["Electronic permittivity ε∞, with the ions held: 3.26 along a, 3.36 along b and 3.31 along c, with a mean of 3.31. Well below the gap and above the vibrations, the mean gives a refractive index of 1.819, and the birefringence is 0.027.", "Born charges in e, as means over directions: Li +1.08 (principal values +0.86, +1.09 and +1.30), Mg +2.47 (principal values +2.07, +2.54 and +2.81), V +3.57, O1 −1.72 (principal values −3.07, −1.12 and −0.97), O2 −1.85 (principal values −3.16, −1.21 and −1.17).", "Static permittivity, with the ions free and the cell held: 11.2 along a, 8.00 along b and 6.90 along c, with a mean of 8.71. Of the 5.40 that the ions add to the mean, 1.29 comes from the vibration at 194 cm⁻¹ (kinetic energy 57% O and 35% Li), 0.87 from that at 339 cm⁻¹ (67% Mg and 25% O) and 0.82 from that at 335 cm⁻¹ (65% Mg, 24% O and 11% V). The polar vibrations' mean frequency, weighted by what each adds and taken over inverse squares, is 295 cm⁻¹.", "Optical vibrations at Γ, without the longitudinal shift, run from 117 to 959 cm⁻¹, and number 39. The lowest one's kinetic energy is 45% O, 44% V and 11% Li, and the highest one's 87% O and 12% V. With the field that a long polar wave brings, the highest frequency in any direction is 1028 cm⁻¹, and that vibration's kinetic energy is 74% O and 24% V."]}, "run_times": {"this_calculation": ["Our DFT code, HSE06+D3 DFPT Γ-point phonons with their ground state (14 atoms, 36 k-points): 2.7 min on 16 vCPUs (AMD EPYC).", "Our DFT code, r²SCAN DFPT Γ-point phonons with their ground state, 2 runs (14 atoms): 11 s (36 k-points) and 13 s (60 k-points) on 16 vCPUs (AMD EPYC).", "Our DFT code, HSE06 single point (14 atoms, 3×3×3 k-mesh): 6 s on 16 vCPUs (AMD EPYC).", "Our DFT code, HSE06 DFPT permittivity and Born charges with their ground state (14 atoms, 3×3×3 k-mesh): 1.7 min on 16 vCPUs (AMD EPYC).", "Together these used 78 vCPU-minutes."]}}